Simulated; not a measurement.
{"formula": "Ac2MgVO6", "space_group": "R-3", "property": "effective masses", "method": {"name": "r²SCAN+U without spin–orbit coupling or phonons, as the bare bands' conductivity masses, averaged over each edge's carriers at 300 K", "program": "The DFT code and BoltzTraP2 26.3.1"}, "notes": ["A carrier's mass is the harmonic mean over directions.", "The distance to the next band is the least at one k-point, among the states within 0.1 eV of the edge.", "A density-of-states mass is that of one band with both spins which would hold as many carriers.", "The moments are held in their order, which a real crystal may have lost at 300 K. Another order, even of nearly the same energy, can halve or double a heavy mass.", "These masses can depend strongly on the U, and with the same U two codes differed by a quarter in one of our tests. Real carriers in such a crystal may hop as small polarons, which are left out.", "Coordinates of k are in the reciprocal axes of the conventional cell.", "The remaining notes are on the crystal's structure and ground state.", "r²SCAN+U can choose the wrong magnetic order, or give one to a crystal that really has none.", "A U can give moments to a compound with one d electron that really has none, as it does the metal SrVO₃, and VO₂, whose ions really pair."], "caution": "Some of these results are doubtful; see the notes after them.", "structure": {"cell": {"a": 5.641, "c": 13.565}, "sites": [["Mg", "3a", 0, 0, 0], ["Ac", "6c", 0, 0, 0.2503], ["V", "3b", 0, 0, 0.5], ["O", "18f", 0.0092, 0.4641, 0.247]], "relaxed_in": "r²SCAN+U (U = 1 eV on V)", "starting_structure": "a calculated one, made by putting other elements into a structure from the Materials Project or the Crystallography Open Database and relaxing it with the learned potential PET-OMat"}, "values": {"electron_mass_mₑ": 8.1, "electron_masses_by_direction_mₑ": {"in the ab plane": 10, "along c": 5.9}, "electron_density_of_states_mass_mₑ": 13, "effective_density_of_conduction_states_at_300_K_per_cm3": 1.2e+21, "conduction_bottom_at": "near k = (0.11, 0.14, 0.22)", "distance_to_the_next_conduction_band_of_its_spin_eV": 0.0, "distance_to_the_conduction_bottom_of_the_other_spin_eV": 0.66, "hole_mass_mₑ": 17, "hole_masses_by_direction_mₑ": {"in the ab plane": 17, "along c": 18}, "hole_density_of_states_mass_mₑ": 19, "effective_density_of_valence_states_at_300_K_per_cm3": 2.1e+21, "valence_top_at": "near k = (0.28, 0.42, 0.44)", "distance_to_the_next_valence_band_of_its_spin_eV": 1.4, "distance_to_the_valence_top_of_the_other_spin_eV": 1.48}, "ground_state": {"method": "r²SCAN+U", "program": "dft", "energy_above_hull_meV_per_atom": 0, "magnetic_order": "ferromagnetic"}, "notes_on_the_results": {"notes": ["The gap of these bands, 1.20 eV, is well under HSE06's, 2.78, but HSE06 can overstate the gaps of such compounds, so either may be the nearer."], "on_the_method": {"known_error": "We have no test on magnets or on bands as narrow as its electrons' and holes', whose masses depend strongly on the functional and the U, and whose real carriers often hop as small polarons."}}, "run_times": {"this_property": ["r²SCAN+U single point with band energies, 6 runs (10 atoms, 8×8×8 k-mesh, spin-polarised): from 13 s (bands at 74 k-points) to 26 s (bands at 265 k-points) on 16 vCPUs (AMD EPYC), summing to 2.1 min.", "BoltzTraP2, band interpolation and Boltzmann transport (10 atoms, 3 bands, 581 irreducible k-points): 7 s on 4 vCPUs (AMD EPYC).", "Together these used 34 vCPU-minutes."]}}